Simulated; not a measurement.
{"material": "amorphous As₂₉Ge₂₈Se₄₃", "family": "infrared chalcogenide glasses", "design": {"base": "Se", "second": "Ge", "second_percent": 28, "third": "As", "third_percent": 29, "fourth": null, "fourth_percent": 0}, "nominal_atomic_percent": {"As": 29.0, "Ge": 28.0, "Se": 43.0}, "method": "One cell of this glass, which learned potentials quenched from the melt and DFT then relaxed. One cell's values scatter about the glass's. The melts were cooled under a load, which was chosen to bring six trial glasses near their measured densities. So fast a quench leaves more disorder than a real glass has, and the composition may really crystallise or unmix. VASP then calculated the cells in r²SCAN+rVV10 at one k-point, without spin. A cell counts as relaxed if no force is over 0.15 eV/Å. A learned potential proposes how the ions follow a strain or a field, and directions in which it slides are pinned. That can leave one cell's modulus a fifth too high. The moduli are Voigt's averages, an upper bound. Neighbours are counted within 0.4 Å of the sum of their covalent radii but not across four-membered rings, and their means are over the atoms. The mean bond length averages each kind of bond's median. The formation energy is from the elements' crystals and molecules, whose runs had their own cutoff and k-meshes, with no correction. The electrons' responses are plain r²SCAN's. The spectrum is of independent electrons on a finer mesh, with the empty bands raised by HSE06's shift. Tauc's line is fitted where α is 100,000 to 400,000 per cm. The index is at 1550 nm, from that spectrum alone. The index leaves out the defects' absorption, below the Tauc gap or under 0.25 eV in r²SCAN. A nearly gapless cell's index can be a fifth from the others'.", "check_against_measurements": {"summary": "Against measurements on chalcogenide films and glasses, this method's mean error, and its root-mean-square error in a change, were: density 3% low and 4% (32 cases, and 1 with no value); Young's modulus 14% low and 20% (32 cases); index 7% high and 11% (18 cases); dielectric constant κ 4% high and 24% (8 cases, and 2 with no value); Tauc gap 22% low and 29% (27 cases). Over amorphous materials of all sorts, they were 1% high and 2% for 50 bond lengths, and 1% high and 13% for 53 coordination numbers. Between like materials the Tauc gap did no better than predicting no change. There were too few cases to judge dielectric constant κ. No formation energy or thermal conductivity was compared.", "properties": {"density": {"bar": "met", "least_change_taken_as_resolved": "10%"}, "Young's modulus": {"bar": "missed, with an error in a change of 20%, against a bar of 13% and 44% for predicting no change", "least_change_taken_as_resolved": "22%"}, "refractive index": {"bar": "missed, with an error in a change of 11%, against a bar of 3.5% and 22% for predicting no change", "least_change_taken_as_resolved": "13%"}, "mean bond length": {"bar": "missed, with an error in a change of 2.7% among films, against a bar of 2% and 22% for predicting no change", "least_change_taken_as_resolved": "4%"}, "mean coordination number": {"bar": "missed, with an error in a change of 13% (15% among films), against a bar of 10% and 69% for predicting no change", "least_change_taken_as_resolved": "17%"}}, "failed": {"Tauc gap, between like materials": "an error in a change of 29%, against a bar of 9% and 24% for predicting no change"}}, "atoms_in_the_cell": {"As": 30, "Ge": 29, "Se": 44}, "density_g_per_cm3": 4.561, "youngs_modulus_gpa": 23.652, "mean_coordination": 2.835, "mean_bond_length_angstrom": 2.443, "formation_energy_ev_per_atom": -0.085, "static_dielectric_constant": 12.402, "refractive_index": 3.018, "tauc_gap_ev": 1.295, "bulk_modulus_gpa": 18.331, "shear_modulus_gpa": 9.203, "electronic_dielectric_constant": 8.562, "hse06_gap_between_levels_at_gamma_ev": 1.484, "failures": [], "structure_from_the_learned_potential": {"cubic_cell_side_angstrom": 14.115, "positions_angstrom": {"As": [[3.348, 3.429, 8.837], [6.528, 1.418, 7.527], [0.182, 4.002, 1.986], [12.257, 5.966, 13.917], [12.659, 8.35, 13.367], [12.866, 11.855, 0.188], [4.073, 5.775, 5.577], [3.912, 2.248, 12.418], [5.009, 13.26, 11.726], [12.705, 5.909, 2.235], [1.098, 4.216, 4.274], [0.057, 2.372, 7.324], [5.067, 11.063, 10.552], [3.238, 12.796, 13.351], [3.924, 13.897, 9.507], [0.857, 7.578, 6.28], [1.908, 5.508, 1.002], [0.558, 7.84, 11.957], [2.032, 8.922, 13.632], [2.549, 10.888, 9.922], [5.208, 1.932, 9.541], [10.779, 12.88, 13.499], [9.431, 10.813, 13.457], [13.339, 2.806, 5.01], [0.466, 3.882, 11.53], [1.509, 13.932, 2.643], [0.088, 9.171, 1.055], [9.982, 13.963, 1.469], [7.093, 1.933, 13.151], [0.679, 7.203, 2.358]], "Ge": [[0.437, 5.724, 13.154], [4.744, 7.443, 10.583], [9.325, 1.799, 0.106], [5.839, 2.846, 1.008], [11.106, 4.884, 10.826], [7.341, 11.508, 2.143], [1.888, 10.995, 12.321], [3.203, 8.014, 5.88], [8.753, 8.3, 1.664], [12.052, 9.244, 7.131], [2.11, 0.611, 12.361], [3.09, 8.627, 9.188], [10.913, 3.51, 6.472], [4.906, 5.025, 7.801], [0.007, 0.531, 4.506], [8.059, 5.093, 0.119], [12.097, 10.156, 9.558], [3.534, 11.627, 4.388], [8.704, 12.482, 9.288], [5.943, 8.586, 3.916], [3.355, 2.099, 6.081], [13.778, 14.001, 1.003], [6.676, 13.87, 4.125], [11.669, 13.395, 7.144], [10.125, 6.658, 8.282], [2.901, 4.164, 11.168], [11.103, 0.175, 11.251], [8.235, 3.719, 3.918], [9.129, 8.802, 5.309]], "Se": [[13.016, 12.333, 8.708], [6.012, 5.211, 1.249], [12.306, 13.121, 4.882], [7.178, 10.223, 5.081], [9.604, 4.369, 8.663], [6.482, 11.743, 8.656], [3.542, 2.407, 0.666], [6.32, 6.23, 9.299], [8.378, 8.009, 7.384], [1.659, 0.361, 10.063], [9.201, 7.051, 3.61], [0.232, 9.819, 6.575], [11.061, 10.072, 5.062], [7.628, 4.033, 12.158], [4.381, 9.425, 7.335], [6.424, 9.023, 1.595], [13.405, 4.877, 9.71], [9.603, 3.797, 1.486], [0.125, 1.403, 13.365], [3.609, 9.042, 3.691], [8.7, 0.322, 10.601], [1.568, 6.931, 8.527], [3.872, 6.056, 12.296], [7.402, 12.067, 13.822], [9.777, 10.668, 10.317], [11.957, 6.811, 6.799], [6.36, 2.132, 3.241], [6.585, 3.657, 6.703], [11.912, 1.615, 7.981], [1.363, 0.387, 6.572], [1.424, 11.601, 3.085], [11.01, 2.203, 12.625], [11.997, 1.081, 2.059], [9.341, 12.92, 7.023], [10.157, 10.173, 1.655], [5.04, 12.694, 2.586], [6.226, 6.364, 4.694], [2.876, 2.682, 3.767], [10.573, 7.35, 10.457], [8.926, 7.224, 13.68], [9.476, 2.014, 5.125], [4.963, 0.142, 6.011], [5.923, 9.154, 11.782], [13.759, 11.843, 12.074]]}}, "structure_relaxed_by_dft": {"cubic_cell_side_angstrom": 14.179, "positions_angstrom": {"As": [[3.384, 3.379, 8.822], [6.656, 0.968, 7.632], [0.267, 3.927, 2.011], [12.246, 5.883, 13.993], [12.596, 8.289, 13.452], [12.964, 11.951, 0.497], [3.96, 5.933, 5.746], [3.942, 2.164, 12.38], [4.99, 12.975, 11.584], [12.706, 5.737, 2.258], [1.216, 4.238, 4.295], [0.218, 2.372, 7.41], [4.841, 10.831, 10.387], [3.349, 12.716, 13.422], [3.863, 13.849, 9.479], [0.793, 7.728, 6.271], [1.864, 5.542, 0.977], [0.475, 7.816, 12.063], [1.966, 8.775, 13.823], [2.35, 10.75, 10.157], [5.212, 1.79, 9.533], [10.995, 13.105, 13.709], [9.525, 11.086, 13.52], [13.593, 2.744, 5.071], [0.369, 3.776, 11.539], [1.652, 14.096, 2.734], [14.137, 9.094, 1.081], [10.145, 0.022, 1.603], [7.261, 1.909, 13.205], [0.55, 7.122, 2.392]], "Ge": [[0.364, 5.631, 13.184], [4.608, 7.389, 10.697], [9.465, 1.915, 0.154], [5.905, 2.832, 0.937], [11.008, 4.796, 10.752], [7.375, 11.62, 2.146], [1.885, 10.89, 12.577], [3.144, 8.204, 5.933], [8.734, 8.394, 1.597], [11.973, 9.265, 7.214], [2.19, 0.459, 12.454], [2.946, 8.536, 9.282], [11.055, 3.517, 6.39], [4.956, 5.098, 7.889], [0.24, 0.457, 4.699], [8.108, 5.152, 0.084], [11.803, 10.174, 9.641], [3.529, 11.757, 4.373], [8.911, 12.82, 9.143], [5.919, 8.652, 3.912], [3.966, 2.559, 6.038], [13.915, 14.156, 1.152], [6.804, 13.901, 4.136], [11.918, 13.501, 7.174], [10.113, 6.623, 8.221], [2.822, 4.052, 11.16], [11.478, 0.322, 11.418], [8.263, 3.764, 3.966], [9.12, 8.844, 5.268]], "Se": [[12.897, 12.362, 8.963], [6.071, 5.199, 1.231], [12.633, 13.083, 4.947], [7.17, 10.284, 5.104], [9.597, 4.307, 8.504], [6.628, 12.764, 8.454], [3.593, 2.448, 0.551], [6.323, 6.296, 9.436], [8.348, 7.936, 7.296], [1.621, 0.155, 10.179], [9.102, 7.113, 3.531], [0.129, 9.903, 6.857], [11.099, 10.042, 5.054], [7.71, 4.033, 12.204], [4.249, 9.543, 7.508], [6.409, 9.139, 1.581], [13.367, 4.888, 9.761], [9.639, 3.921, 1.519], [0.239, 1.351, 13.47], [3.591, 9.195, 3.743], [9.157, 0.518, 10.556], [1.542, 6.821, 8.416], [3.746, 5.949, 12.358], [7.476, 12.288, 13.911], [9.413, 10.75, 10.107], [11.976, 6.836, 6.788], [6.482, 2.101, 3.171], [6.333, 3.654, 6.523], [12.065, 1.655, 7.994], [1.424, 0.36, 6.795], [1.53, 11.711, 2.921], [11.19, 2.366, 12.791], [12.149, 1.263, 2.166], [9.629, 13.101, 6.899], [10.18, 10.254, 1.595], [5.114, 12.81, 2.587], [6.051, 6.397, 4.633], [3.143, 2.906, 3.739], [10.479, 7.321, 10.412], [8.929, 7.294, 13.688], [9.605, 2.029, 5.019], [5.034, 0.262, 5.927], [5.486, 9.146, 12.045], [13.795, 11.735, 12.423]]}}, "run_times": ["melt and quench on a learned NEP in LAMMPS, and an anneal on PET-MAD-S 1.6, 6 runs (97 to 103 atoms): 1,225 to 1,301 s each on 4 vCPUs (AMD EPYC).", "r²SCAN+rVV10 relaxation in VASP, 6 runs (97 to 103 atoms): 546 to 1,501 s each on 16 vCPUs (AMD EPYC, Intel Xeon).", "r²SCAN response to a field in VASP, 4 runs (97 to 103 atoms): 1,137 to 3,292 s each on 16 vCPUs (AMD EPYC, Intel Xeon).", "r²SCAN+rVV10 force constants in VASP, 4 runs (97 to 103 atoms): 464 to 657 s each on 16 vCPUs (AMD EPYC).", "r²SCAN+rVV10 elastic constants in VASP, 6 runs (97 to 103 atoms): 618 to 1,069 s each on 16 vCPUs (AMD EPYC, Intel Xeon).", "HSE06 levels in VASP, 4 runs (97 to 103 atoms): 196 to 247 s each on 16 vCPUs (AMD EPYC).", "r²SCAN optical spectrum in VASP, 4 runs (97 to 103 atoms): 357 to 620 s each on 16 vCPUs (AMD EPYC, Intel Xeon)."]}